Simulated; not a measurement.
{"material": "amorphous Al₀.₈Ta₀.₂O₁.₇ on Si", "family": "amorphous insulators on silicon, germanium and other cubic channels", "design": {"channel": "Si", "host": "Al", "guest": "Ta", "share": 0.2, "nitrogen": 0}, "what": "one cell of amorphous Al₀.₈Ta₀.₂O₁.₇", "formula": "Al35Ta9O75", "method": "Quenched from the melt with the learned potential PET-MAD, which also gave the vibrations, and relaxed with its cell in r²SCAN (our DFT code). The gap with vibrations is from one snapshot, so its difference from the gap at rest is noisy. A gap is at Γ. It passes over one filled level for every 20 anions, and up to as many empty ones that are spread over fewer than ten atoms. The number of empty levels that are passed over is 2 in r²SCAN, 3 in HSE06, and in dielectric-dependent PBE0 3 at rest and 1 in the snapshot. So those four gaps may not all end on the same level. With 1 empty level passed over in each, and the same filled ones, the gaps would be 4.02, 5.15, 6.76 and 6.84 eV. Our DFT code is version 0.2.0, and VASP is version 6.6.1, in our patched build r10. PET-MAD gives forces in two ways, as the gradient of its energy and by a quicker direct prediction, which needn't agree with it. This cell was quenched with the gradient, and the glasses in the method's own check against measurements with the direct forces. The optical permittivity is from r²SCAN in VASP.", "check_against_measurements": {"summary": "This method failed its check, against internal photoemission from one group on 12 channels and photoemission from seven groups on silicon. Between channels, a change in the insulator's conduction edge over the channel's valence edge was 0.68 eV off (root mean square), where 0.5 was allowed and predicting no change gives 0.70. A change of insulator was 0.69 eV off for electrons, against 0.64, and 0.87 for holes, against 0.92. Without silica, both were about twice as far off as predicting no change. Against internal photoemission, the conduction edges of insulators other than silica lay 0.5 eV too low on silicon, on average, and 0.5 eV too high on germanium. Barriers for holes were 0.7 eV too high on average, and Al₂O₃'s and HfO₂'s on silicon 0.9 to 2.3 eV too high. Nine of the alloy channels weren't compared, SiGe among them. The channel's gap, which the barrier for electrons subtracts, is unchecked, as are the density, the permittivity and the bonds.", "properties": {}}, "caveats": ["By our own rule, a cell is partly crystallised if its cations' strongest Bragg peak is over half a perfect crystal's. Glassy ones have 0.15 to 0.4 of it, and some lie between.", "The hybrid's gaps of these glasses can miss those of real films by about 2 eV either way. Silica's is 9.9 eV against a measured 8.9 (Afanas'ev and Stesmans, 2000)."], "quench_ps": 14.1, "partly_crystallised": false, "density_g_cm3": 4.179, "optical_permittivity_zz": 2.975, "gap_ev": {"r2scan": 4.154, "hse06": 5.563, "dielectric_dependent_pbe0": 7.183, "dielectric_dependent_pbe0_with_vibrations": 6.843}, "cations": {"Al": {"anions_around": 4.371, "median_bond_angstrom": 1.791}, "Ta": {"anions_around": 5.778, "median_bond_angstrom": 1.96}}, "largest_force_left_ev_angstrom": 0.031, "structure_from_learned_potential": {"lattice_angstrom": [[11.459, 0.0, 0.0], [0.0, 11.459, 0.0], [0.0, 0.0, 11.459]], "sites_fractional": [["O", 0.1064, 0.9038, 0.5624], ["O", 0.8663, 0.8404, 0.6984], ["O", 0.7149, 0.7497, 0.8744], ["O", 0.2942, 0.9016, 0.406], ["Al", 0.1577, 0.1914, 0.2419], ["Al", 0.539, 0.9621, 0.6233], ["Al", 0.4618, 0.2217, 0.723], ["Al", 0.0537, 0.3581, 0.4125], ["O", 0.265, 0.2902, 0.2114], ["O", 0.0391, 0.8107, 0.8698], ["O", 0.8683, 0.6491, 0.2441], ["Al", 0.9479, 0.3284, 0.771], ["Ta", 0.8737, 0.8257, 0.872], ["O", 0.3124, 0.2149, 0.7734], ["Al", 0.7034, 0.3167, 0.8159], ["Al", 0.8013, 0.7446, 0.1428], ["Al", 0.5558, 0.174, 0.4694], ["O", 0.2605, 0.6663, 0.543], ["O", 0.4408, 0.7294, 0.8247], ["Al", 0.3193, 0.9403, 0.254], ["O", 0.4959, 0.2319, 0.1241], ["Al", 0.0784, 0.2316, 0.9299], ["O", 0.2562, 0.5117, 0.116], ["Al", 0.5845, 0.5863, 0.0913], ["O", 0.6367, 0.5173, 0.2318], ["O", 0.4268, 0.3144, 0.5876], ["Al", 0.2242, 0.4917, 0.968], ["O", 0.211, 0.3457, 0.4235], ["O", 0.715, 0.2224, 0.9335], ["O", 0.5147, 0.1122, 0.613], ["O", 0.2403, 0.9959, 0.729], ["O", 0.0831, 0.452, 0.2753], ["O", 0.0655, 0.1632, 0.1139], ["Al", 0.2715, 0.0768, 0.8532], ["O", 0.5007, 0.5374, 0.675], ["O", 0.2164, 0.0495, 0.2261], ["O", 0.1066, 0.592, 0.9249], ["O", 0.5227, 0.8149, 0.0055], ["O", 0.8271, 0.9744, 0.921], ["Al", 0.7897, 0.5044, 0.2387], ["Al", 0.3097, 0.6523, 0.1567], ["Al", 0.7413, 0.5888, 0.9132], ["O", 0.5739, 0.5658, 0.9341], ["Ta", 0.7788, 0.01, 0.4156], ["O", 0.0282, 0.2285, 0.3191], ["O", 0.061, 0.7291, 0.4138], ["O", 0.6455, 0.7096, 0.6121], ["O", 0.2553, 0.5984, 0.3156], ["Al", 0.8177, 0.319, 0.0183], ["O", 0.8722, 0.4922, 0.3743], ["Al", 0.5422, 0.6244, 0.5537], ["Al", 0.9342, 0.1576, 0.2095], ["Ta", 0.4646, 0.108, 0.0221], ["O", 0.9134, 0.7869, 0.0455], ["O", 0.0807, 0.2579, 0.7641], ["O", 0.7608, 0.4336, 0.9001], ["O", 0.4679, 0.6837, 0.4167], ["O", 0.3421, 0.4946, 0.8746], ["Al", 0.459, 0.5697, 0.8212], ["Al", 0.3236, 0.2641, 0.4862], ["O", 0.1331, 0.9005, 0.0706], ["Ta", 0.0902, 0.7538, 0.0236], ["O", 0.4469, 0.9749, 0.172], ["Al", 0.5753, 0.804, 0.8555], ["O", 0.0586, 0.5133, 0.4836], ["O", 0.8327, 0.1738, 0.099], ["O", 0.3009, 0.1291, 0.0267], ["O", 0.4631, 0.6269, 0.1745], ["O", 0.8358, 0.4021, 0.1422], ["Al", 0.2167, 0.3378, 0.7764], ["O", 0.6134, 0.9045, 0.7463], ["O", 0.4934, 0.1521, 0.8712], ["O", 0.4063, 0.8985, 0.5925], ["Al", 0.4171, 0.2828, 0.2429], ["Al", 0.3755, 0.8114, 0.9432], ["O", 0.4333, 0.2128, 0.3802], ["O", 0.5597, 0.4986, 0.4642], ["Al", 0.7544, 0.0885, 0.9967], ["O", 0.1277, 0.0863, 0.9167], ["O", 0.9308, 0.3307, 0.5183], ["O", 0.201, 0.4541, 0.6835], ["O", 0.4086, 0.4297, 0.2879], ["O", 0.0806, 0.6725, 0.1721], ["Al", 0.5768, 0.9008, 0.1243], ["Al", 0.5105, 0.5402, 0.3206], ["O", 0.6656, 0.932, 0.536], ["Ta", 0.2591, 0.9756, 0.574], ["Al", 0.1577, 0.5647, 0.5962], ["Al", 0.167, 0.05, 0.0656], ["Al", 0.5684, 0.402, 0.5945], ["O", 0.2709, 0.7259, 0.0164], ["O", 0.8748, 0.6596, 0.5487], ["O", 0.6553, 0.28, 0.5165], ["Ta", 0.3108, 0.7299, 0.4051], ["Al", 0.0145, 0.5968, 0.7979], ["O", 0.7334, 0.4588, 0.6058], ["O", 0.3645, 0.9603, 0.9183], ["Al", 0.7197, 0.8326, 0.6403], ["O", 0.3052, 0.7883, 0.2334], ["O", 0.1798, 0.3488, 0.9338], ["O", 0.8746, 0.0402, 0.2861], ["O", 0.6375, 0.0839, 0.3757], ["O", 0.8827, 0.641, 0.8598], ["Al", 0.2467, 0.4416, 0.2628], ["Ta", 0.8771, 0.499, 0.5531], ["O", 0.6948, 0.838, 0.1925], ["O", 0.733, 0.6282, 0.0668], ["O", 0.0666, 0.6724, 0.6707], ["Ta", 0.9851, 0.7938, 0.5542], ["O", 0.8161, 0.2677, 0.718], ["O", 0.576, 0.3273, 0.7394], ["Al", 0.8007, 0.2543, 0.5642], ["Ta", 0.0184, 0.602, 0.3142], ["O", 0.9421, 0.3009, 0.9265], ["O", 0.8351, 0.113, 0.5209], ["O", 0.8729, 0.8735, 0.4679], ["O", 0.2611, 0.1271, 0.5202], ["O", 0.9552, 0.4737, 0.7143], ["O", 0.6217, 0.0258, 0.0435]]}, "structure_after_r2scan": {"lattice_angstrom": [[11.409, 0.017, 0.115], [0.017, 11.707, 0.202], [0.115, 0.202, 11.229]], "sites_fractional": [["O", 0.1013, 0.8965, 0.5439], ["O", 0.8628, 0.8346, 0.6969], ["O", 0.7109, 0.7564, 0.8923], ["O", 0.3053, 0.8911, 0.4091], ["Al", 0.1686, 0.1828, 0.2541], ["Al", 0.5356, 0.9713, 0.6208], ["Al", 0.4665, 0.2175, 0.7249], ["Al", 0.0572, 0.3576, 0.4179], ["O", 0.2699, 0.2873, 0.2181], ["O", 0.0357, 0.8072, 0.8653], ["O", 0.862, 0.6399, 0.2469], ["Al", 0.9513, 0.3293, 0.7792], ["Ta", 0.8669, 0.8281, 0.871], ["O", 0.3133, 0.2086, 0.77], ["Al", 0.7024, 0.3192, 0.8237], ["Al", 0.7958, 0.7313, 0.1393], ["Al", 0.5712, 0.1888, 0.4683], ["O", 0.2602, 0.6624, 0.5473], ["O", 0.4481, 0.7308, 0.8171], ["Al", 0.3214, 0.9335, 0.2541], ["O", 0.4997, 0.2463, 0.1142], ["Al", 0.083, 0.236, 0.9485], ["O", 0.2546, 0.5119, 0.1178], ["Al", 0.5855, 0.5765, 0.0922], ["O", 0.6323, 0.5056, 0.2324], ["O", 0.4314, 0.3145, 0.5871], ["Al", 0.222, 0.4923, 0.968], ["O", 0.2165, 0.357, 0.4277], ["O", 0.7155, 0.2225, 0.9443], ["O", 0.5272, 0.12, 0.6113], ["O", 0.1812, 0.0357, 0.6946], ["O", 0.0796, 0.4513, 0.2774], ["O", 0.078, 0.1687, 0.1195], ["Al", 0.2475, 0.0699, 0.8263], ["O", 0.5046, 0.5381, 0.6758], ["O", 0.2138, 0.0395, 0.234], ["O", 0.1017, 0.5891, 0.9275], ["O", 0.505, 0.8476, 0.9869], ["O", 0.8286, 0.9764, 0.9184], ["Al", 0.7866, 0.4955, 0.2425], ["Al", 0.3081, 0.651, 0.1528], ["Al", 0.7413, 0.5845, 0.9133], ["O", 0.5773, 0.5676, 0.9327], ["Ta", 0.7835, 0.0187, 0.4198], ["O", 0.037, 0.228, 0.3282], ["O", 0.0552, 0.7269, 0.4087], ["O", 0.6477, 0.7153, 0.5966], ["O", 0.2542, 0.5966, 0.3157], ["Al", 0.8177, 0.3151, 0.0277], ["O", 0.8665, 0.4854, 0.3817], ["Al", 0.5493, 0.6224, 0.55], ["Al", 0.9441, 0.1621, 0.2162], ["Ta", 0.4774, 0.1144, 0.03], ["O", 0.9098, 0.7809, 0.0449], ["O", 0.0826, 0.2589, 0.7705], ["O", 0.7599, 0.4309, 0.9077], ["O", 0.4673, 0.6772, 0.4135], ["O", 0.3448, 0.5081, 0.8807], ["Al", 0.4627, 0.5758, 0.8212], ["Al", 0.332, 0.2699, 0.4802], ["O", 0.1251, 0.8998, 0.0724], ["Ta", 0.0895, 0.7571, 0.0213], ["O", 0.4533, 0.974, 0.1805], ["Al", 0.5767, 0.8109, 0.8487], ["O", 0.0577, 0.5128, 0.4862], ["O", 0.8439, 0.1667, 0.1025], ["O", 0.3168, 0.1004, 0.0364], ["O", 0.4633, 0.6264, 0.1699], ["O", 0.8337, 0.3857, 0.1583], ["Al", 0.2179, 0.3318, 0.7762], ["O", 0.6199, 0.9032, 0.7316], ["O", 0.4997, 0.1388, 0.8689], ["O", 0.3885, 0.9341, 0.6143], ["Al", 0.4234, 0.2924, 0.2386], ["Al", 0.3633, 0.8146, 0.9209], ["O", 0.4502, 0.225, 0.3776], ["O", 0.5645, 0.498, 0.4646], ["Al", 0.7632, 0.0878, 0.0009], ["O", 0.129, 0.0946, 0.9252], ["O", 0.9363, 0.3297, 0.5283], ["O", 0.2061, 0.4521, 0.6866], ["O", 0.4069, 0.4322, 0.2882], ["O", 0.0777, 0.6692, 0.1719], ["Al", 0.5729, 0.8974, 0.118], ["Al", 0.5075, 0.5391, 0.3219], ["O", 0.6475, 0.9384, 0.5139], ["Ta", 0.2452, 0.9889, 0.5572], ["Al", 0.1565, 0.5605, 0.5983], ["Al", 0.1713, 0.0441, 0.07], ["Al", 0.5714, 0.4044, 0.6004], ["O", 0.2675, 0.7267, 0.0107], ["O", 0.8757, 0.6529, 0.5451], ["O", 0.6688, 0.2883, 0.523], ["Ta", 0.3094, 0.7232, 0.4029], ["Al", 0.0095, 0.5961, 0.8026], ["O", 0.7294, 0.4659, 0.6218], ["O", 0.3124, 0.9421, 0.8711], ["Al", 0.7258, 0.8367, 0.6081], ["O", 0.303, 0.7862, 0.2286], ["O", 0.1887, 0.3482, 0.9372], ["O", 0.8941, 0.0398, 0.296], ["O", 0.6616, 0.1129, 0.3687], ["O", 0.8748, 0.6429, 0.8536], ["Al", 0.2449, 0.4402, 0.2676], ["Ta", 0.8742, 0.496, 0.5598], ["O", 0.6824, 0.8178, 0.1807], ["O", 0.7376, 0.611, 0.0699], ["O", 0.0638, 0.6706, 0.6696], ["Ta", 0.984, 0.786, 0.5541], ["O", 0.8195, 0.2702, 0.7284], ["O", 0.5741, 0.3257, 0.7473], ["Al", 0.8098, 0.2479, 0.5737], ["Ta", 0.0132, 0.5978, 0.316], ["O", 0.9474, 0.3068, 0.9382], ["O", 0.8379, 0.1072, 0.5371], ["O", 0.8501, 0.8663, 0.4829], ["O", 0.262, 0.1321, 0.4797], ["O", 0.9578, 0.4732, 0.7209], ["O", 0.6302, 0.0284, 0.0557]]}, "run_times": ["r²SCAN and HSE06 on the channel's crystal in our DFT code (8 atoms): 26 s on 16 vCPUs (Intel Xeon).", "melt and quench of the insulator on the channel with PET-MAD, 10 runs (239 atoms): 694 to 1,886 s each on 16 vCPUs (AMD EPYC, Intel Xeon).", "r²SCAN relaxation of the stack in our DFT code, 10 runs (239 atoms): 108 to 415 s each on 16 vCPUs (AMD EPYC, Intel Xeon).", "melt, quench and vibrations of the glass with PET-MAD, on its energy's gradient, 6 runs (119 atoms): 4,141 to 4,448 s each on 4 vCPUs (AMD EPYC).", "r²SCAN relaxation of the glass in our DFT code, 6 runs (119 atoms): 109 to 292 s each on 16 vCPUs (AMD EPYC).", "levels of the glass in our DFT code, once with HSE06 and twice with dielectric-dependent PBE0, 6 runs (119 atoms): 168 to 453 s each on 16 vCPUs (AMD EPYC, Intel Xeon)."]}